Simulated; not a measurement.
{"film": "amorphous InGaZnO₄ of low density (4.75 g/cm³)", "defect": "one added H", "method": "Plane-wave PAW DFT in VASP 6.6.1, with the potentials In_d, Ga_d_GW, Zn, O and H, at 450 eV, in a periodic amorphous cell of about 72 metal atoms, made self-consistent at the one k-point (¼, ¼, ¼). Each run begins with a rough one in PBEsol, which in a charged cell gives a BRMIX warning, as it starts from neutral atoms. Every run is a single point at a structure that r²SCAN relaxed in our DFT code, in a cell that a learned potential had quenched. A defect's structure is a minimum from a search about one site. It needn't be the lowest there, nor its charge the stable one. The cell has one defect for about 100 O, and a uniform background cancels any charge. Its O are matched to the perfect film's by the least movement, which also names any vacant site, and a distance from the defect is from the nearest of that site and its H. r²SCAN and LAK are meta-GGAs, and HSE06 is a screened hybrid. A quadrupole coupling, as NMR sees it, is C_Q = eQV_zz/h, where V_zz is the largest principal value in size of the electric field gradient at the nucleus, with the atoms at rest and no spin. η is that tensor's asymmetry, from 0 to 1, and near 1 the sign of C_Q means little. Q is 2.85783 for ²H, −25.58 for ¹⁷O, 772 for ¹¹⁵In, 107 for ⁷¹Ga and 122 for ⁶⁷Zn, in mb (Pyykkö, Mol. Phys. 116, 1328, 2018), the last good to 8%. The cores are frozen, so their polarisation is left out. The atoms described are any H, any hydroxyl's O, the nearest metal to any H on metal and, where electrons are trapped, the nearby metal or pair of metals whose spheres gain most s electrons in r²SCAN. Beside an H, those must also match the metals that hold the electrons in our DFT code. If that leaves no O or no metal, the most changed one is added, which is that within 4 Å whose 1s level the defect moves most, up or down. In, Ga and Zn count as bonded to O within 2.65, 2.35 and 2.5 Å, and to H within 2.45, 2.2 and 2.25, and H to O within 1.3.", "film's_making": "The film is modelled by 8 cubic, periodic and stoichiometric cells of 168 atoms, with no surface and no hydrogen of their own. A learned potential cooled each from a melt, at 10 K/ps from 1,900 to 700 K, in a swollen box that it then released, which left it less dense, with wider voids. r²SCAN relaxed the cells to zero pressure, though a cube keeps a shear stress of about 1 GPa, and aged them: it put a vacancy (neutral, and +2) or a proton at each O, or a hydride beside each metal atom, relaxed, undid that and relaxed again, and kept any form that was over 0.04 eV lower with no O–O or metal–metal bond. A wider search can still find lower ones. A sputtered or ALD film isn't made so, and its structure may differ.", "known_errors": "Against PySCF's r²SCAN with all electrons in 11 small molecules, the gradients at In, Ga and Zn were on average 10 to 12% too small with the usual potentials, and 2 to 4% with semicore ones, which free the next s and p shells. With either they were about 4% too small at O, and 3% too large at H. In four cells of amorphous InGaZnO₄, semicore potentials raised In's by 10%, Ga's by 9% and Zn's by 4%. No value here is corrected for that. In five defects' cells with the usual potentials, a cutoff of 600 eV or four k-points moved an element's in r²SCAN by under 1% on average. No larger cell was tried, and no second code has repeated a film.", "lab_check": "Against seven measured couplings of Zn, Ga and O in crystalline oxides and hydroxides, r²SCAN's median miss was 20%, which misses our bar of 15%, LAK's 20% and HSE06's 18%. r²SCAN's were 20 to 26% too small at three Ga, 43% at the one Zn, and up to 17% too large at three O. With semicore potentials, which we tried afterwards, its median miss was 18%. We found none at In or H, or in a film.", "series": "Quadrupole couplings: added H atoms in amorphous InGaZnO₄ of low density (4.75 g/cm³)", "cell": {"name": "cell 4, site 97", "atoms_with_no_defect": "In24 Ga24 Zn24 O96", "side_Å": 13.71, "film's_density_g/cm³": 4.75}, "charge": "−1", "hydrogen_is": "H on metal", "atoms_within_4_Å_of_the_defect_or_described_below,_by_their_numbers_in_this_cell,_xyz_in_Å": "H 168: 0.00 0.00 0.00; In 18: 0.88 -0.26 1.48; O 130: -0.83 -0.95 -2.53; O 97: -1.08 -1.10 2.41; O 116: 2.73 0.70 0.99; In 13: -2.44 -1.50 0.88; O 74: -1.25 -2.93 -0.20; O 94: -3.20 -0.21 -0.43; Ga 31: -0.43 -2.63 -1.84; O 143: 2.38 -0.40 -2.20; O 128: 1.73 -2.26 1.63; In 14: 0.79 0.33 -3.22; Zn 63: -2.77 -0.36 -2.25; O 89: 1.01 0.69 3.37; O 133: 1.30 -3.14 -1.50; O 151: -0.37 2.07 -3.06; In 10: 3.73 0.00 -0.64; Ga 44: 2.28 -3.07 0.11", "about_this_form": ["This form came from a search for H on metal, which usually isn't the lowest at this charge: in r²SCAN a hydroxyl beside a metal–metal bond is often lower."], "nuclei": [{"nucleus": "²H of atom 168", "is": "an H on metal", "neighbours_(and_how_many_O_each_metal_has)": "In at 1.74 Å (4 O); nearest O at 2.83 and 2.86 Å", "C_Q_MHz": {"r²SCAN": 0.056, "LAK": 0.059, "HSE06": 0.057}, "η": {"r²SCAN": 0.08, "LAK": 0.08, "HSE06": 0.08}}, {"nucleus": "¹⁷O of atom 116", "is": "the most changed O within 4 Å", "neighbours_(and_how_many_O_each_metal_has)": "In at 2.04 Å (5 O), In at 2.06 Å (4 O), In at 2.14 Å (4 O)", "from_the_defect_Å": 2.99, "in_the_perfect_film": "In at 2.02 Å (4 O), In at 2.07 Å (5 O), In at 2.12 Å (4 O)", "moved_from_there_Å": 0.21, "in_the_perfect_film_in_r²SCAN": {"C_Q_MHz": 5.99, "η": 0.53}, "C_Q_MHz": {"r²SCAN": 5.63, "LAK": 5.04, "HSE06": 5.96}, "η": {"r²SCAN": 0.25, "LAK": 0.28, "HSE06": 0.24}}, {"nucleus": "¹¹⁵In of atom 18", "is": "the nearest metal to an H on metal", "neighbours": "O at 2.13, 2.14, 2.17 and 2.33 Å; H at 1.74 Å; nearest metal Zn at 2.87 Å", "from_the_defect_Å": 1.74, "in_the_perfect_film": "O at 2.02, 2.07, 2.08 and 2.10 Å; nearest metal Zn at 2.78 Å", "moved_from_there_Å": 0.34, "in_the_perfect_film_in_r²SCAN": {"C_Q_MHz": 340, "η": 0.72}, "C_Q_MHz": {"r²SCAN": -353, "LAK": -344, "HSE06": -369}, "η": {"r²SCAN": 0.46, "LAK": 0.45, "HSE06": 0.44}}], "other_atoms_within_4_Å": {"columns": "the atom (and its neighbours), its distance from the defect in Å, C_Q in MHz in the perfect film in r²SCAN, the same here in r²SCAN, LAK and HSE06, and η here in r²SCAN", "rows": ["O 130 (InGaZn) 2.83 5.52 5.93 5.55 6.11 0.24", "O 97 (In2Zn2, was In2Zn) 2.86 6.40 5.12 4.66 5.38 0.78", "In 13 (5 O) 2.99 -244 -295 -292 -316 0.55", "O 74 (In2Ga) 3.19 6.06 6.18 5.73 6.45 0.61", "O 94 (InZn2) 3.23 5.52 5.47 4.92 5.71 0.36", "Ga 31 (4 O) 3.24 -15.6 -15.0 -14.9 -15.7 0.85", "O 143 (In2Zn) 3.27 5.38 5.82 5.39 6.04 0.58", "O 128 (InGaZn) 3.28 5.56 5.45 5.00 5.67 0.17", "In 14 (5 O) 3.33 235 226 221 237 0.75", "Zn 63 (4 O) 3.59 -16.5 -16.8 -16.9 -17.3 0.12", "O 89 (InGaZn) 3.59 -4.73 -4.98 -4.64 -5.22 0.82", "O 133 (Ga2Zn) 3.71 4.11 4.23 3.90 4.39 0.93", "O 151 (InGa2) 3.71 4.04 4.12 3.76 4.30 0.21", "In 10 (5 O) 3.79 93 69 69 73 0.69", "Ga 44 (4 O) 3.82 14.2 14.7 14.6 15.4 0.80"]}, "run_times": ["r²SCAN ground state, with core levels and field gradients, in VASP, 2 runs (168 to 169 atoms): 566 to 907 s each on 16 vCPUs (AMD EPYC, Intel Xeon).", "LAK ground state, with core levels and field gradients, in VASP (169 atoms): 1,481 s on 16 vCPUs (Intel Xeon).", "HSE06 ground state, with core levels and field gradients, in VASP (169 atoms): 2,191 s on 16 vCPUs (Intel Xeon)."]}